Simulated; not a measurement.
{"formula": "Ag10Si4O13", "space_group": "P-1", "property": "point defect", "of": {"defect": "N on O's site", "site": ["O", "2i", 0.1768, 0.1185, 0.2231]}, "method": {"name": "HSE06 supercell at one k-point, with the atoms held where r²SCAN left them after a search in PBEsol, and corrected for its size", "program": "VASP 6.6.1, with our DFT code for the band gap and the permittivities, and pydefect 0.10.1 for the correction"}, "notes": ["Charges from +1 to −1 were calculated, in a supercell of 108 atoms whose images lie 10.9 Å apart. There, at one mean-value k-point, away from Γ, VASP relaxed eleven defect structures with PBEsol, and then, with r²SCAN, the best at each charge that the defect held. A relaxation stops, often at its first step in the second functional, once it is predicted to gain under 4 meV more in the first or 8 meV in the second, and that gain is counted. One that runs out of steps may have up to 50 meV left. The size correction (after Kumagai and Oba) uses a static permittivity of 9.8 to 15.2 by axis. Of three sites it is on the one that is lowest at a charge of −1, by 0.17 and 0.55 eV in PBEsol. Its other charges were started only there, and on another site its levels may differ. Of the 13 sites that O has, only three were calculated.", "Only the nearest neighbours are listed, so longer bonds may be left out.", "The remaining notes are on the crystal's structure and ground state.", "r²SCAN puts Cu's and Ag's filled d levels too high, so such a compound's gap is typically 0.8 to 1.5 eV too narrow, and can close."], "caution": "Some of these results are doubtful; see the notes after them.", "values": {"host_band_gap_eV": 1.63, "stable_charges": null, "transition_levels": [{"charges": "+1/-1", "above_valence_band_eV": null, "below_conduction_band_eV": null}]}, "structure": {"cell": {"a": 7.996, "b": 9.211, "c": 11.367, "alpha": 112.49, "beta": 98.25, "gamma": 101.56}, "sites": [["Ag", "2i", 0.0114, 0.1968, 0.076], ["Ag", "2i", 0.1231, 0.5983, 0.1341], ["Ag", "2i", 0.1678, 0.7192, 0.4202], ["Ag", "2i", 0.1539, 0.4058, 0.4205], ["Ag", "2i", 0.2131, 0.1654, 0.5626], ["Ag", "2i", 0.3208, 0.3695, 0.9295], ["Ag", "2i", 0.3049, 0.0693, 0.0606], ["Ag", "2i", 0.3836, 0.7673, 0.0431], ["Ag", "2i", 0.4269, 0.8691, 0.3282], ["Ag", "2i", 0.4297, 0.267, 0.4076], ["Si", "2i", 0.0716, 0.966, 0.2499], ["Si", "2i", 0.2159, 0.577, 0.7451], ["Si", "2i", 0.2637, 0.9106, 0.7344], ["Si", "2i", 0.4464, 0.5118, 0.2511], ["O", "2i", 0.0158, 0.791, 0.1226], ["O", "2i", 0.1093, -0.005, 0.7082], ["O", "2i", 0.1154, 0.4093, 0.6166], ["O", "2i", 0.1572, 0.7287, 0.7216], ["O", "2i", 0.1691, 0.5797, 0.8793], ["O", "2i", 0.1768, 0.1185, 0.2231], ["O", "2i", 0.1893, 0.9588, 0.376], ["O", "2i", 0.2745, 0.4215, 0.1271], ["O", "2i", 0.3675, 0.8872, 0.6208], ["O", "2i", 0.3894, 0.5578, 0.3892], ["O", "2i", 0.3914, 0.0143, 0.8809], ["O", "2i", 0.4311, 0.6176, 0.7606], ["O", "2i", 0.4318, 0.3268, 0.7556]], "relaxed_in": "r²SCAN", "starting_structure": "a measured one from the Crystallography Open Database"}, "ground_state": {"method": "r²SCAN", "program": "our DFT code", "energy_above_hull_meV_per_atom": 23, "magnetic_order": "none"}, "notes_on_the_results": {"notes": ["VASP then ran HSE06 on two of the defect's structures and on the perfect cell, with the atoms held. Those are the states that were stable in r²SCAN or might become so, and the hybrid hasn't tested any other charge. The valence-band top is the perfect cell's highest level, moved by r²SCAN's step from its k-point to the true top, and the gap of 1.6 eV is HSE06's by our DFT code.", "The study in r²SCAN has these doubts. At a charge of +1, but for the move of the valence-band top to HSE06's, holes are bound hardly more deeply than in the perfect crystal, if at all, and may lie on the host. So that charge isn't counted. Whether a charge more positive than −1 is stable isn't known, since that turns on an energy that this method can't give. The hybrid ran only on its structures, so a level beside a charge of +1 isn't settled here either.", "As the Fermi level rises through the gap, the defect's charge seems to go from +1 to −1. (+1/−1) isn't settled: at a charge of 0, the search for a trapped hole found only one that has at most a quarter of its orbital on any one atom, and whose depth this method can't give. Such a carrier can still be a small polaron that one atom shares with its neighbours. By r²SCAN or r²SCAN+rVV10, with the self-interaction taken out, most that we examined had over two thirds of their orbital on seven atoms. Whatever that state's energy, the charges +1 and −1 cross 0.53 eV above the valence-band top and 1.10 eV below the conduction-band bottom, so the acceptor level is at least that deep. The charge of +1 may not be stable at all, since the state at a charge of 0 may lie lower.", "Counting from the valence-band top, the study from r²SCAN's energies, in the same gap, has (+1/−1) unsettled at 0.99 eV. Not all of that study's levels are settled.", "At a charge of −1, it has 1 Si at 1.71 Å and 4 Ag at 2.14 to 2.38 Å, where O had 1 Si at 1.64 Å and 3 Ag at 2.18 to 2.42 Å. At a charge of +1, it has 1 Si at 1.77 Å and 4 Ag at 2.16 to 2.36 Å, where O had 1 Si at 1.64 Å and 2 Ag at 2.18 to 2.42 Å.", "The remaining notes are on the crystal's structure and ground state.", "The crystal's relaxation moved far from the starting structure."], "on_the_method": {"known_error": "Only two deep acceptors' levels were checked, which were 0.06 and 0.13 eV deeper than measured."}}, "run_times": {"this_property": ["Our DFT code, r²SCAN single point (54 atoms, 18 k-points): 15 s on 16 vCPUs (AMD EPYC).", "Our DFT code, HSE06 single point with band energies (54 atoms, 12 k-points, bands at 1 k-point): 7.5 min on 32 vCPUs (AMD EPYC).", "Our DFT code, r²SCAN single point with band energies (54 atoms, 36 k-points, bands at 4 k-points): 28 s on 16 vCPUs (AMD EPYC).", "Our DFT code, r²SCAN DFPT Γ-point phonons, permittivity and Born charges with their ground state (54 atoms, 60 k-points, further k-points of its own for the field's response): 61 min on 16 vCPUs (AMD EPYC).", "pydefect, finite-size charge corrections, 18 runs: 2 to 5 s each on 4 vCPUs (Intel Xeon), summing to 43 s.", "Its runs, timed or not, include those on the perfect crystal, and the semilocal search for the defect's structures."]}}